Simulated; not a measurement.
{"formula": "ZnScMo3O8", "space_group": "Cc", "property": "orbital make-up of the electronic states", "method": {"name": "r²SCAN+U (U = 2.7 eV on Mo), with Löwdin's projections of the states", "program": "our DFT code", "known_error": "In our tests on eleven compounds of Cr to Ni, VASP's U, which acts on other orbitals than our DFT code's, gave the d states 1 to 9 points more of the valence edge, in one made the lowest empty state another band's, and moved the d states' centre up by up to 0.4 eV and the anion's p down by up to 0.6 in the five where those were compared, while another choice of orbitals often changes a share by 10 to 60% of itself."}, "notes": ["Our DFT code projects the states on free atoms' orbitals, made orthogonal by Löwdin's method, and our own script averages over energy, so counts and shares are approximate.", "A shell's centre is the mean energy of the middle 80% of its filled states, over all its element's atoms, and its marks are the means around their 10% and 90% points. Its count includes its share of the bonds, so a formally empty shell has one too.", "What a shell has below the lowest energy that is counted, as in the 2s bands of N, O and F, is left out, so its count can be short.", "In our tests against measurement (in arXiv:1505.05245 and arXiv:2007.11150), r²SCAN put the d states of Zn and Cd 1.6 to 3.2 eV too high.", "Energies are from the valence-band top, and states are counted down to −12 eV, or −17 for Zn 3d. A shell may have gaps between its marks, so its centre is a mean and needn't be a level. Weight in a distant band can pull a mark far out, and the centre too.", "The U lowers the filled states of the shell that it acts on and raises the empty ones, so these figures depend on its size.", "The shares of the highest filled and the lowest empty state are means over any states that are degenerate with them. Those within 0.3 eV can differ, since a flatter band nearby can outweigh that state.", "The rest of the states lies in shells that aren't named, such as most elements' outer s, or in no orbital, as between the atoms. Most metals' empty p shells aren't projected on, so their neighbours' counts and shares take in part of that weight.", "The d shell of Sc is wide enough to take in part of the neighbours' states, so its weight in the filled states can be too high.", "The remaining notes are on the crystal's structure and ground state.", "The gap in r²SCAN+U may be too narrow, but a U on Mo or W can also open a gap in a crystal that is really a metal.", "r²SCAN+U can choose the wrong magnetic order, or give one to a crystal that really has none.", "With a U, an order of the d orbitals can distort a crystal far more than it really does."], "caution": "The crystal's structure or ground state is in some doubt; see the notes after the results.", "structure": {"cell": {"a": 6.078, "b": 10.665, "c": 9.732, "beta": 90.52}, "sites": [["Zn", "4a", 0, 0.165, 0], ["Sc", "4a", 0.0054, 0.1682, 0.6017], ["Mo", "4a", 0.2354, 0.4203, 0.8175], ["Mo", "4a", 0.2381, 0.0865, 0.3234], ["Mo", "4a", 0.4983, 0.1624, 0.8185], ["O", "4a", 0.0055, 0.3304, 0.7179], ["O", "4a", 0.2202, 0.2489, 0.4521], ["O", "4a", 0.2516, 0.0876, 0.7195], ["O", "4a", 0.2538, 0.4144, 0.2208], ["O", "4a", 0.2745, 0.26, 0.9446], ["O", "4a", 0.4829, 0.484, 0.9534], ["O", "4a", 0.4837, 0.3296, 0.7009], ["O", "4a", 0.4905, 0.0005, 0.9324]], "relaxed_in": "r²SCAN+U (U = 2.7 eV on Mo)", "starting_structure": "a calculated one from the Materials Project"}, "values": {"filled_shells": {"Zn 3d": {"electrons_per_atom": 9.9, "centre_eV": -5.75, "lower_mark_eV": -6.6, "upper_mark_eV": -3.5}, "Sc 3d": {"electrons_per_atom": 1.1, "centre_eV": -4.43, "lower_mark_eV": -6.2, "upper_mark_eV": -2.1}, "Mo 4d": {"electrons_per_atom": 3.9, "centre_eV": -3.48, "lower_mark_eV": -6.5, "upper_mark_eV": -0.3}, "O 2p": {"electrons_per_atom": 5.0, "centre_eV": -4.07, "lower_mark_eV": -6.3, "upper_mark_eV": -2.0}}, "shares_within_0.3_eV_of_the_valence_band_top_percent": {"Mo 4d": 56, "O 2p": 39, "Sc 3d": 1, "Zn 3d": 1, "the rest": 4}, "shares_within_0.3_eV_of_the_conduction_band_bottom_percent": {"Mo 4d": 70, "O 2p": 21, "Sc 3d": 5, "the rest": 5}, "shares_of_the_highest_filled_state_percent": {"Mo 4d": 53, "O 2p": 42, "Sc 3d": 1, "Zn 3d": 1, "the rest": 3}, "shares_of_the_lowest_empty_state_percent": {"Mo 4d": 65, "O 2p": 18, "Sc 3d": 8, "the rest": 9}}, "ground_state": {"method": "r²SCAN+U", "program": "our DFT code", "energy_above_hull_meV_per_atom": 63, "magnetic_order": "antiferromagnetic", "kind_of_order_is_decided_in_this_method": false}, "notes_on_the_results": {"notes": ["The remaining notes are on the crystal's structure and ground state.", "The crystal's relaxation began in space group P6_3mc with 26 atoms in the primitive cell, and didn't keep that symmetry.", "The magnetic order is undecided, since the lowest states are too close to rank with confidence.", "Against the structure on which the magnetic orders were first compared, the lowest one's relaxation strains the crystal by up to 2.9% and shifts atoms by up to 0.06 Å.", "The electrons with a U may settle in several states, and this is the lowest that a search found in this cell.", "A U works against bonds between atoms of Mo or W, and favours moments in their place: in our tests with r²SCAN, it removed the pairs of MoO₂'s measured structure, and took the real La₂Mo₂O₇ from 9 to 67 meV per atom above the hull. Here such atoms have moments and lie near enough to bond, so those moments, the structure and any gap may be false, and the crystal may seem more stable than it is."]}, "run_times": {"this_property": ["Our DFT code, r²SCAN+U single point with density of states (52 atoms, 36 k-points, 324-point k-mesh for the density of states, spin-polarised): 14 min on 16 vCPUs (AMD EPYC)."]}}